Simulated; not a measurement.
{"formula": "EuNi2B2C", "space_group": "I4/mmm", "property": "plasma frequency and Fermi velocity", "method": {"name": "r²SCAN", "program": "The DFT code and BoltzTraP2 26.3.1", "known_error": "In our tests on 28 metals, its plasma frequencies missed the measured ones by 13% in the median and were mostly too high, most of all in the magnets Fe and FeSn, at 1.7 and 2.6 times the measured."}, "notes": ["BoltzTraP2 interpolated the bands from 431 irreducible k-points. The sums over the Fermi surface are at 300 K, without spin–orbit coupling, averaged over magnetic domains. The plasma frequency is Drude's, unscreened. All electrons are taken to have one mean free path λ, which isn't calculated. Correlations that make electrons heavier are left out.", "These are the figures of the magnetic order that is given, and can change much with that order.", "The remaining notes are on the crystal's structure and ground state.", "r²SCAN puts Eu's filled 4f levels too high, which narrows the gap of a compound of divalent Eu or closes it, and its volume can be 5% too small. It also binds trivalent Eu too weakly, by about 0.6 eV for each Eu atom beyond its usual error, in our test against measurement.", "r²SCAN can choose the wrong magnetic order in a metal."], "caution": "The crystal's structure or ground state is in some doubt; see the notes after the results.", "structure": {"cell": {"a": 3.652, "c": 10.009}, "sites": [["Eu", "2a", 0, 0, 0], ["Ni", "4d", 0, 0.5, 0.25], ["B", "4e", 0, 0, 0.3518], ["C", "2b", 0, 0, 0.5]], "relaxed_in": "r²SCAN", "starting_structure": "a calculated one from the Materials Project"}, "values": {"plasma_frequency_eV": 3.14, "rms_fermi_velocity_1e5_m_per_s": 2.68, "resistivity_times_mean_free_path_1e-16_ohm_m2": 15.5, "lowest_plasma_frequency_eV": 2.83, "highest_plasma_frequency_eV": 3.29, "resistivity_times_mean_free_path_along_best_axis_1e-16_ohm_m2": 13.7, "resistivity_times_mean_free_path_along_worst_axis_1e-16_ohm_m2": 20.8}, "ground_state": {"method": "r²SCAN", "program": "dft", "energy_above_hull_meV_per_atom": 0, "magnetic_order": "antiferromagnetic", "kind_of_order_is_decided_in_this_method": false}, "notes_on_the_results": {"notes": ["The plasma frequency is 3.29 eV in the ab plane and 2.83 along c, with a root mean square of 3.14. On their own k-mesh, these sums have 0.58 states per eV and atom at the Fermi level.", "The resistivity times λ is 13.7 × 10⁻¹⁶ Ω m² in the ab plane and 20.8 along c, with a harmonic mean of 15.5.", "The remaining notes are on the crystal's structure and ground state.", "The magnetic order is undecided, since the lowest states are too close to rank with confidence."]}, "run_times": {"this_property": ["r²SCAN single point with band energies, 3 runs (12 atoms, 800 k-points, spin-polarised): from 48 s (bands at 431 k-points) to 66 s (bands at 320 k-points) on 16 vCPUs (Intel Xeon), summing to 2.8 min.", "BoltzTraP2, band interpolation and Boltzmann transport, 2 runs (12 atoms): 10 s (16 bands, 184 irreducible k-points) and 10 s (20 bands, 431 irreducible k-points) on 4 vCPUs (AMD EPYC).", "Together these used 46 vCPU-minutes."]}}